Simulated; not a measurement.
{"formula": "MnPt8Al2", "space_group": "C2/m", "property": "relaxed structure and formation energy", "method": {"name": "r²SCAN", "program": "our DFT code", "known_error": "On magnetic metals in our tests, it missed measured formation enthalpies by 0.08 eV per atom and volumes by 2% on average. Its competing phases and elements may have used any of our builds. Put on one zero, their energies agreed within 0.13 meV per atom in nine of ten, but about one magnetic run in fifty ended in another state."}, "notes": ["A learned potential took the relaxation's first steps, and DFT finished it. No distortion of lower symmetry was looked for, except any that an order of spins or orbitals brings, so the crystal may be unstable against one.", "The values with spin–orbit coupling rest on a further run, with no atom moved and the spins started along c. All the others leave it out. In our tests on six compounds, our DFT code and VASP differed by 0.01 eV per atom on average in the coupling's effect on the formation energy.", "The hull is built from a list of measured and predicted phases of these elements, in the same method. Most of those were relaxed by a learned potential and then loosely by DFT, which in a few left the potential's cell as it was.", "In our tests the cohesive energies of 22 transition metals missed by 0.4 eV per atom on average, and a compound carries its elements' errors in proportion.", "The states at the Fermi level are averaged over about 0.1 eV.", "A label such as Pt1 counts that element's sites, in the structure's order.", "The formation energy is relative to antiferromagnetic δ-Mn (lower in r²SCAN than its usual form), fcc Pt and fcc Al.", "Our list of phases has no other structure of this formula, so none was compared.", "r²SCAN can give a metal moments that are too large, or that the real one lacks, and can choose the wrong order."], "structure": {"cell": {"a": 13.844, "b": 3.98, "c": 6.264, "beta": 108.22}, "sites": [["Mn", "2a", 0, 0, 0], ["Pt", "4i", 0.1015, 0, 0.4645], ["Pt", "4i", 0.1782, 0, 0.9316], ["Pt", "4i", 0.3519, 0, 0.7879], ["Pt", "4i", 0.4544, 0, 0.2739], ["Al", "4i", 0.2779, 0, 0.3475]], "relaxed_in": "r²SCAN", "before_relaxation": {"source": "a calculated one from the Alexandria database", "space_group": "C2/m", "cell": {"a": 13.933, "b": 4.011, "c": 6.299, "beta": 108.25}, "sites": [["Mn", "2a", 0, 0, 0], ["Pt", "4i", 0.1003, 0, 0.4629], ["Pt", "4i", 0.1783, 0, 0.9317], ["Pt", "4i", 0.3518, 0, 0.788], ["Pt", "4i", 0.4544, 0, 0.272], ["Al", "4i", 0.2786, 0, 0.3481]]}}, "values": {"formation_energy_eV_per_atom": -0.624, "energy_above_hull_meV_per_atom": 78, "cohesive_energy_eV_per_atom": 5.7, "band_gap_eV": 0.0, "states_at_fermi_level_per_eV_per_atom": 0.64, "unenhanced_sommerfeld_coefficient_mJ_per_K2_per_mol_of_atoms": 1.5, "density_g_per_cm3": 16.91, "volume_Å3_per_atom": 14.9, "magnetic_order": "antiferromagnetic", "kind_of_order_is_decided_in_this_method": true, "net_moment_μB_per_formula_unit": 0.0, "formation_energy_with_spin_orbit_eV_per_atom": -0.597, "band_gap_with_spin_orbit_eV": 0.0, "states_at_fermi_level_with_spin_orbit_per_eV_per_atom": 0.63, "dimensions_of_bonding": 3, "is_polar": false, "nearest_neighbours_Å": {"Pt–Al": 2.54, "Mn–Pt": 2.63}, "neighbours": {"Mn": "12 Pt at 2.63 to 2.87 Å [cuboctahedron]", "Pt1": "3 Al (2 at 2.63 and 1 at 2.76 Å), 8 Pt at 2.74 to 2.98 Å and 1 Mn at 2.81 Å", "Pt2": "3 Al (1 at 2.54 and 2 at 2.84 Å), 1 Mn at 2.63 Å and 8 Pt at 2.74 to 2.82 Å [cuboctahedron]", "Pt3": "3 Al (1 at 2.63 and 2 at 2.64 Å), 7 Pt at 2.74 to 2.93 Å and 2 Mn at 2.87 Å [cuboctahedron]", "Pt4": "1 Al at 2.62 Å, 9 Pt at 2.72 to 2.93 Å and 2 Mn at 2.83 Å [cuboctahedron]", "Al": "10 Pt at 2.54 to 2.84 Å and 2 Al at 3.02 Å [cuboctahedron]"}, "shortest_distances_of_other_pairs_Å": {"Mn–Al": 3.78, "Mn–Mn": 3.98}, "lowest_mixture_of_other_formulas": [{"formula": "Pt3Al", "space_group": "P4/mbm", "share_of_atoms": 0.364, "formation_energy_eV_per_atom": -0.736, "structure_is_from": "the Materials Project"}, {"formula": "MnPt3", "space_group": "Pm-3m", "share_of_atoms": 0.364, "formation_energy_eV_per_atom": -0.515, "structure_is_from": "the Materials Project"}, {"formula": "Pt2Al", "space_group": "Pmma", "share_of_atoms": 0.273, "formation_energy_eV_per_atom": -0.906, "structure_is_from": "the Materials Project"}], "energy_above_that_mixture_meV_per_atom": 78}, "run_times": {"relaxation_and_ground_state": ["The learned potential PET-OMat, first guess at the structure, which DFT may not use (11 atoms): 14 s on 4 vCPUs (AMD EPYC).", "Our DFT code, r²SCAN single point (11 atoms, 72 k-points, spin-polarised): 32 s on 4 vCPUs (Intel Xeon).", "Our DFT code, r²SCAN single point, 11 runs (spin-polarised): from 9 s (11 atoms, 360 k-points, light settings) to 47 s (22 atoms, 300 k-points) on 16 vCPUs, summing to 3.7 min.", "Our DFT code, r²SCAN relaxation, 3 runs (spin-polarised): from 19 s (11 atoms, 243 k-points, 5 steps) to 24 s (22 atoms, 120 k-points, 4 steps) on 16 vCPUs (AMD EPYC), summing to 67 s.", "Our DFT code, r²SCAN single point with band energies (22 atoms, 300 k-points, bands at 232 k-points, spin-polarised): 58 s on 16 vCPUs (AMD EPYC).", "Our DFT code, r²SCAN single point with density of states (22 atoms, 81 k-points, 648-point k-mesh for the density of states, spin-polarised): 32 s on 16 vCPUs (AMD EPYC).", "Our DFT code, r²SCAN+SOC single point with density of states (22 atoms, 81 k-points, 648-point k-mesh for the density of states): 2.7 min on 16 vCPUs (AMD EPYC).", "Together these used 2.5 vCPU-hours."]}}